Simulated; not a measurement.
{"formula": "CaAuP", "space_group": "P6_3/mmc", "property": "Seebeck coefficient against doping and temperature", "of": {"carriers": "electrons"}, "method": {"name": "Boltzmann equation at a constant relaxation time, on r²SCAN's bands with spin–orbit coupling", "program": "The DFT code and BoltzTraP2 26.3.1", "known_error": "In our tests on six undoped semimetals at 300 K, it had the wrong sign in four, and missed the measured coefficients by 9 to 177 μV/K. In later tests with the DFT code on ScAs and WSi₂, whose bands overlap by over 1 eV, it had the right signs, and missed their small coefficients by up to 7 μV/K. Our only test on a doped crystal whose bands overlap by over 0.1 eV in r²SCAN was Cu₃SbSe₄, which is really a semiconductor, and there it missed measured coefficients by up to 340 μV/K."}, "notes": ["BoltzTraP2 interpolated the bands from 448 k-points that symmetry leaves distinct, and misses further points near the edges by about 3 meV.", "Each mass is that of one parabolic band with as many electrons and the same conductivity or Seebeck coefficient. Those are of the electrons alone, and count the undoped crystal's own among them.", "The values without an axis are for grains of all orientations side by side.", "While one sign of carrier conducts, the coefficient depends on how the relaxation time changes with energy, and not on its length. The second set of values has scattering in proportion to the density of states, which in doped crystals missed measurements by more, nearly always falling short, and sometimes had the wrong sign. Among undoped semimetals it had the measured sign in CoSi, NbP, NbAs, TaAs and ScAs, but on r²SCAN's bands not in Fe₂VAl.", "Doping only moves the Fermi level in the static crystal's bands, which is crude at 10²¹ per cm³. Phonon drag and polarons are left out, and whether the crystal can be so doped or so heated isn't calculated."], "caution": "Some of these results are doubtful; see the notes after them.", "values": {"net_doping_per_cm3": [1e+18, 1e+19, 1e+20, 1e+21], "seebeck_coefficient_microvolt_per_K": {"300 K": [-3, -5, -25, -63], "600 K": [-28, -30, -48, -98], "900 K": [-35, -37, -55, -114]}, "seebeck_coefficient_with_scattering_by_density_of_states_microvolt_per_K": {"300 K": [47, 51, 86, 5], "600 K": [36, 38, 55, 71], "900 K": [33, 34, 42, 76]}, "seebeck_coefficient_by_axis_microvolt_per_K": {"a": {"300 K": [2, 1, -13, -57], "600 K": [-16, -18, -32, -84], "900 K": [-17, -19, -34, -94]}, "c": {"300 K": [-99, -109, -150, -85], "600 K": [-158, -163, -191, -147], "900 K": [-194, -196, -211, -180]}}, "conductivity_over_relaxation_time_1e18_per_ohm_m_s": {"300 K": [24, 24, 25, 60], "600 K": [27, 27, 29, 58], "900 K": [31, 31, 32, 57]}, "conductivity_over_relaxation_time_by_axis_1e18_per_ohm_m_s": {"a": {"300 K": [34, 34, 34, 69], "600 K": [37, 37, 38, 67], "900 K": [42, 42, 43, 66]}, "c": {"300 K": [3.8, 3.9, 6.6, 41], "600 K": [6.5, 6.7, 8.9, 40], "900 K": [9.4, 9.6, 12, 40]}}, "undoped_seebeck_coefficient_microvolt_per_K": {"300 K": -3, "600 K": -27, "900 K": -35}, "undoped_seebeck_coefficient_with_scattering_by_density_of_states_microvolt_per_K": {"300 K": 46, "600 K": 36, "900 K": 33}, "undoped_seebeck_coefficient_by_axis_microvolt_per_K": {"a": {"300 K": 2, "600 K": -16, "900 K": -17}, "c": {"300 K": -98, "600 K": -158, "900 K": -193}}, "undoped_conductivity_over_relaxation_time_1e18_per_ohm_m_s": {"300 K": 24, "600 K": 27, "900 K": 31}, "undoped_conductivity_over_relaxation_time_by_axis_1e18_per_ohm_m_s": {"a": {"300 K": 34, "600 K": 37, "900 K": 42}, "c": {"300 K": 3.8, "600 K": 6.4, "900 K": 9.4}}, "undoped_carriers_of_each_sign_per_cm3": {"300 K": 5.3e+19, "600 K": 9.9e+19, "900 K": 1.6e+20}, "fermi_level_above_the_conduction_band_bottom_eV": {"300 K": [0.2, 0.2, 0.23, 0.35], "600 K": [0.16, 0.16, 0.19, 0.33], "900 K": [0.12, 0.12, 0.15, 0.29]}, "conductivity_mass_in_electron_masses": {"300 K": [0.15, 0.16, 0.23, 0.47], "600 K": [0.27, 0.27, 0.32, 0.52], "900 K": [0.4, 0.4, 0.43, 0.57]}, "seebeck_mass_in_electron_masses": {"300 K": [0.45, 0.49, 0.89, 2.3], "600 K": [0.9, 0.93, 1.2, 2.2], "900 K": [1.4, 1.4, 1.5, 2.1]}, "highest_power_factor_over_relaxation_time_1e10_W_per_m_K2_s": {"300 K": 24, "600 K": 56, "900 K": 75}, "doping_at_that_power_factor_per_cm3": {"300 K": 1e+21, "600 K": 1e+21, "900 K": 1e+21}, "seebeck_coefficient_at_that_power_factor_microvolt_per_K": {"300 K": -63, "600 K": -98, "900 K": -114}, "overlap_of_these_bands_eV": 0.29}, "structure": {"cell": {"a": 4.263, "c": 7.927}, "sites": [["Ca", "2a", 0, 0, 0], ["Au", "2c", "1/3", "2/3", 0.25], ["P", "2d", "1/3", "2/3", 0.75]], "relaxed_in": "r²SCAN", "starting_structure": "a measured one from the Crystallography Open Database"}, "ground_state": {"method": "r²SCAN", "program": "dft", "energy_above_hull_meV_per_atom": 0, "magnetic_order": "none"}, "notes_on_the_results": {"notes": ["The undoped crystal's own electrons and holes change the coefficient by 10 μV/K or more up to 10²⁰ per cm³ at 300 K, up to 10²¹ at 600 K and up to 10²¹ at 900 K, and the second set's often at heavier doping and lower temperature too. Those values hang on the overlap, and on giving electrons and holes the same relaxation time. r²SCAN can close a real gap.", "The bands have an overlap of 0.29 eV, against an overlap of 0.34 eV without spin–orbit coupling. A narrow gap or an overlap can change much with the method, and these results with it.", "Within 0.3 eV of their bottom, the conduction bands have minima at a point near k = (0, 0, 0.46) (2 valleys) and at a point near k = (0.5, 0, 0.31) (6 valleys, 0.23 eV higher). Here k is in the reciprocal axes of the conventional cell. Valleys with a barrier of under 15 meV between them count as one.", "If the real crystal has a gap, even HSE06 may leave it too narrow or closed, since the structure was relaxed without one, which can move the bonds that set it.", "The undoped values hang on the overlap, and the coefficient above all on the assumption that electrons and holes have the same relaxation time. At 300, 600 and 900 K the two sets disagree even in its sign, so the bands alone don't settle it.", "The highest power factor is sought among the dopings of 10¹⁷ to 10²¹ per cm³ that give the coefficient the carriers' own sign, and leave the Fermi level within 0.5 eV of the overlap. At 300, 600 and 900 K it is still rising at one of those limits. At 300 and 600 K its coefficient is under 100 μV/K in size, so the carriers' own conduction of heat would leave a poor thermoelectric."]}, "run_times": {"this_property": ["r²SCAN+SOC single point with band energies, 4 runs (6 atoms, 600 k-points): from 11 s (bands at 36 k-points) to 23 s (bands at 241 k-points) on 16 vCPUs (AMD EPYC), summing to 64 s.", "BoltzTraP2, band interpolation and Boltzmann transport (6 atoms, 6 bands, 448 irreducible k-points): 27 s on 4 vCPUs (AMD EPYC).", "BoltzTraP2, band interpolation and search for valleys (6 atoms, 6 bands, 448 irreducible k-points): 23 s on 4 vCPUs (AMD EPYC).", "Together these used 20 vCPU-minutes."]}}